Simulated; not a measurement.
{"formula": "HoCu4Au", "space_group": "F-43m", "property": "plasma frequency and Fermi velocity", "method": {"name": "r²SCAN", "program": "Our DFT code and BoltzTraP2 26.3.1", "known_error": "In our tests on 28 metals, its plasma frequencies missed the measured ones by 13% in the median and were mostly too high, most of all in the magnets Fe and FeSn, at 1.7 and 2.6 times the measured."}, "notes": ["BoltzTraP2 interpolated the bands from 1330 irreducible k-points. The sums over the Fermi surface are at 300 K, without spin–orbit coupling. The plasma frequency is Drude's, unscreened. All electrons are taken to have one mean free path λ, which isn't calculated. Correlations that make electrons heavier are left out.", "The remaining notes are on the crystal's structure and ground state.", "Ho is calculated as trivalent, with its 4f electrons held in the core, so their moment and levels are left out. Its PAW file is pslibrary's, regenerated with an added f projector that was set by agreement with VASP.", "The ground state's values with spin–orbit coupling are our DFT code's without it, plus the changes that VASP finds in r²SCAN, since our DFT code can't add it with our PAW files that hold 4f electrons in the core."], "values": {"plasma_frequency_eV": 3.59, "rms_fermi_velocity_1e5_m_per_s": 3.64, "resistivity_times_mean_free_path_1e-16_ohm_m2": 16.6}, "structure": {"cell": {"a": 7.035}, "sites": [["Ho", "4a", 0, 0, 0], ["Cu", "16e", 0.6242, 0.6242, 0.6242], ["Au", "4c", 0.25, 0.25, 0.25]], "relaxed_in": "r²SCAN", "starting_structure": "a calculated one from the Materials Project"}, "ground_state": {"method": "r²SCAN", "program": "our DFT code", "energy_above_hull_meV_per_atom": 0, "magnetic_order_without_4f_moments": "none"}, "notes_on_the_results": {"notes": ["On their own k-mesh, these sums have 0.54 states per eV and atom at the Fermi level."]}, "run_times": {"this_property": ["Our DFT code, r²SCAN single point with band energies, 7 runs (6 atoms, 8×8×8 k-mesh): from 10 s (bands at 45 k-points) to 35 s (bands at 320 k-points) on 4 vCPUs (AMD EPYC), summing to 2.5 min.", "Our DFT code, r²SCAN single point with band energies, 2 runs (6 atoms, 8×8×8 k-mesh): 12 s (bands at 511 k-points) and 35 s (bands at 1,330 k-points) on 16 vCPUs.", "BoltzTraP2, band interpolation and Boltzmann transport, 5 runs (6 atoms, 3 bands): from 8 s (45 irreducible k-points) to 26 s (1,330 irreducible k-points) on 4 vCPUs (Intel Xeon), summing to 64 s.", "Together these used 27 vCPU-minutes."]}}